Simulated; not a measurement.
{"formula": "Nb3PN", "space_group": "Cmcm", "property": "orbital make-up of the electronic states", "method": {"name": "r²SCAN, with Löwdin's projections of the states", "program": "our DFT code", "known_error": "In our tests on 61 crystals, our DFT code and VASP agreed within 0.05 eV on a centre and 1 point on a share nine times in ten, but another choice of orbitals often changes a share by 10 to 60% of itself, and typically moves a centre by 0.1 eV, or by 0.3 for an early metal's d and 0.7 for a metal's p."}, "notes": ["Our DFT code projects the states on free atoms' orbitals, made orthogonal by Löwdin's method, and our own script averages over energy, so counts and shares are approximate.", "A shell's centre is the mean energy of the middle 80% of its filled states, over all its element's atoms, and its marks are the means around their 10% and 90% points. Its count includes its share of the bonds, so a formally empty shell has one too.", "What a shell has below the lowest energy that is counted, as in the 2s bands of N, O and F, is left out, so its count can be short.", "Energies are from the Fermi level, and states are counted down to −12 eV. A shell may have gaps between its marks, so its centre is a mean and needn't be a level. Weight in a distant band can pull a mark far out, and the centre too.", "Densities of states are of both spins, and are converged to about 5%, except beside narrow peaks and in dips. Those at the Fermi level are averaged over about 0.1 eV, so beside a steep edge they take in its tail.", "The rest of the states lies in shells that aren't named, such as most elements' outer s, or in no orbital, as between the atoms. Most metals' empty p shells aren't projected on, so their neighbours' counts and shares take in part of that weight."], "values": {"filled_shells": {"Nb 4d": {"electrons_per_atom": 4.0, "centre_eV": -3.2, "lower_mark_eV": -6.6, "upper_mark_eV": -0.6}, "P 3p": {"electrons_per_atom": 3.5, "centre_eV": -5.3, "lower_mark_eV": -7.0, "upper_mark_eV": -3.2}, "N 2p": {"electrons_per_atom": 4.0, "centre_eV": -6.05, "lower_mark_eV": -7.3, "upper_mark_eV": -3.8}}, "states_at_the_fermi_level_per_eV_per_atom": 0.42, "mean_states_per_eV_per_atom_in_ranges_from_the_fermi_level": {"−1.5 to 0 eV": 0.43, "−0.3 to 0 eV": 0.38, "0 to 0.3 eV": 0.56, "0 to 1.5 eV": 0.67}, "shares_at_the_fermi_level_percent": {"Nb 4d": 83, "P 3p": 6, "N 2p": 4, "the rest": 6}, "states_at_the_fermi_level_per_eV_per_atom_of_its_element": {"Nb 4d": 0.58, "P 3p": 0.13, "N 2p": 0.082}}, "structure": {"cell": {"a": 3.322, "b": 10.471, "c": 7.931}, "sites": [["Nb", "4c", 0, 0.0738, 0.25], ["Nb", "8f", 0, 0.3624, 0.0549], ["P", "4c", 0, 0.7505, 0.25], ["N", "4a", 0, 0, 0]], "relaxed_in": "r²SCAN", "starting_structure": "a calculated one from the Open Quantum Materials Database"}, "ground_state": {"method": "r²SCAN", "program": "our DFT code", "energy_above_hull_meV_per_atom": 48, "magnetic_order": "none"}, "notes_on_the_results": {"notes": ["Within 1.5 eV of the Fermi level the density of states, per eV and atom and averaged over about 0.1 eV, is highest (0.88) at the upper end of that range. Within 1.5 eV of the Fermi level it is lowest (0.35) at −1.10 eV."]}, "run_times": {"this_property": ["Our DFT code, r²SCAN single point with density of states (10 atoms, 605 k-points, 3,969-point k-mesh for the density of states): 33 s on 16 vCPUs (AMD EPYC)."]}}